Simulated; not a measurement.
{"formula": "MnAsSe4", "space_group": "C2/m", "property": "lattice thermal conductivity", "of": {"temperature_K": 600}, "method": {"name": "the phonons' Boltzmann equation with three-phonon, four-phonon and isotope scattering but none by electrons or spins, and wave-like tunnelling between branches, on forces from r²SCAN+rVV10", "program": "The DFT code, phono3py 4.13 and FourPhonon 1.3, with our own scripts for the force constants", "known_error": "In our test on six metals, against the lattice's part in published calculations that have the electrons' scattering, three came within 15% and three were about 2 to 4 times too high, and four carbides and nitrides that we checked for their high values were 4 to 9 times too high."}, "notes": ["The crystal is taken as perfectly ordered, and any mixing of its elements on one kind of site, as in a solid solution, would usually lower the conductivity, and greatly if their masses differ widely.", "The conductivity is a mean over directions, for the perfect lattice as it is at 0 K, whether or not that survives to this temperature.", "The force constants were fitted to the forces in 244 randomly displaced supercells, without the long-range forces of Born charges, which need a gap.", "Across weak bonds the value is the least sure: in three layered crystals, other random supercells moved it by 11 to 24%, and the ratio of the best direction to the worst by up to 37%.", "The forces are those of the ferromagnetic state that was calculated, at 0 K. Heat that the spins carry is left out, and so is their scattering of phonons. That scattering would lower the lattice's part, above all where the spins are disordered.", "The strongest bonds set the cubic forces' share, which says little of a loosely held atom.", "The carriers' medians are weighted by the heat that each mode carries, and that of the free path needn't be the product of the other two. These medians follow whichever modes still carry the heat, so more scattering can raise them.", "The carriers' speed along a direction is only its part that way, and the figures that name no direction are of the mean.", "Branches are counted from the lowest at each wavevector.", "The phonons' mesh has 2,090 wavevectors, and a listed mode's share of the heat is that of all its equivalent wavevectors together. The modes nearest Γ also stand for the longer waves that the mesh misses, so their shares, and those of the lowest frequencies, depend on the mesh.", "Tunnelling between branches is in the conductivity, and is left out of the shares of the heat and of the medians.", "An element's sites are numbered in the order in which the structure lists them.", "The heat capacity and the diffusivity too are the vibrations' alone.", "The supercells' electrons are smeared by 0.2 eV, which weakens any anomaly that comes from the Fermi surface.", "Wavevectors q are in the reciprocal axes of the conventional cell.", "The remaining notes are on the crystal's structure and ground state.", "Without a U, r²SCAN+rVV10 can turn an insulating sulfide or selenide with moments into a metal, as r²SCAN did GaV₄S₈ in our tests, though most such metals had no gap in HSE06 either.", "r²SCAN+rVV10 can give a metal moments that are too large, or that the real one lacks, and can choose the wrong order."], "values": {"conductivity_W_per_m_K": 4.6, "conductivity_by_axis_W_per_m_K": {"a": 0.88, "b": 6.4, "c": 6.6}, "principal_conductivities_W_per_m_K": [0.72, 6.4, 6.6], "isotopically_pure_conductivity_W_per_m_K": 4.6, "conductivity_in_100_nm_grains_W_per_m_K": 3.5, "conductivity_by_axis_within_one_100_nm_grain_W_per_m_K": {"a": 0.56, "b": 5.0, "c": 5.0}, "frequency_below_which_heat_is_carried_in_100_nm_grains_cm-1": {"50%": 65, "90%": 122}, "percent_of_heat_by_the_lowest_three_branches_in_100_nm_grains": 68, "lattice_thermal_diffusivity_mm2_per_s": 2.5, "isochoric_heat_capacity_MJ_per_m3_K": 1.84, "heat_carriers": {"median_free_path_nm": 20, "median_speed_km_per_s": 2.3, "median_lifetime_ps": 7.3, "percent_of_heat_capacity_that_carries_half_the_heat": 3.0}, "heat_carriers_along_the_best_direction": {"median_speed_km_per_s": 2.1, "median_lifetime_ps": 7.6, "percent_of_heat_capacity_that_carries_half_the_heat": 1.8}, "heat_carriers_along_the_worst_direction": {"median_speed_km_per_s": 1.3, "median_lifetime_ps": 26, "percent_of_heat_capacity_that_carries_half_the_heat": 0.13}, "frequency_below_which_heat_is_carried_cm-1": {"50%": 55, "90%": 113}, "percent_of_heat_by_frequency_cm-1": {"0 to 20": 9, "20 to 40": 23, "40 to 60": 21, "60 to 80": 18, "80 to 100": 13, "100 to 120": 7, "120 to 140": 3, "140 to 160": 1, "over 160": 4}, "percent_of_heat_by_branch": {"1": 16, "2": 26, "3": 31, "4": 10, "5": 8, "6": 2, "7 to 18": 6}, "modes_that_carry_the_most_heat": [{"branch": 3, "at": "q = (1/5, 1/19, 0)", "equivalent_wavevectors": 4, "frequency_cm-1": 23, "speed_km_per_s": 3.8, "lifetime_ps": 40, "percent_of_heat": 1.4}, {"branch": 3, "at": "q = (0, 0, 1/11)", "equivalent_wavevectors": 2, "frequency_cm-1": 22, "speed_km_per_s": 4.6, "lifetime_ps": 52, "percent_of_heat": 1.4}, {"branch": 3, "at": "q = (0, 1/19, 0)", "equivalent_wavevectors": 2, "frequency_cm-1": 21, "speed_km_per_s": 4.3, "lifetime_ps": 48, "percent_of_heat": 1.1}, {"branch": 3, "at": "q = (1/5, 0, −1/11)", "equivalent_wavevectors": 2, "frequency_cm-1": 25, "speed_km_per_s": 4.3, "lifetime_ps": 39, "percent_of_heat": 0.9}, {"branch": 3, "at": "q = (0, 1/19, 1/11)", "equivalent_wavevectors": 4, "frequency_cm-1": 31, "speed_km_per_s": 4.5, "lifetime_ps": 21, "percent_of_heat": 0.9}, {"branch": 3, "at": "q = (1/5, 0, 0)", "equivalent_wavevectors": 2, "frequency_cm-1": 14, "speed_km_per_s": 2.4, "lifetime_ps": 110, "percent_of_heat": 0.9}, {"branch": 3, "at": "q = (1/5, 1/19, −1/11)", "equivalent_wavevectors": 4, "frequency_cm-1": 32, "speed_km_per_s": 4.3, "lifetime_ps": 22, "percent_of_heat": 0.9}, {"branch": 2, "at": "q = (1/5, 1/19, 0)", "equivalent_wavevectors": 4, "frequency_cm-1": 16, "speed_km_per_s": 2.6, "lifetime_ps": 45, "percent_of_heat": 0.7}], "heat_capacity_weighted_anharmonic_linewidth_percent_of_frequency": 2.2, "cubic_forces_at_classical_thermal_displacements_percent_of_harmonic": 27, "four_phonon_percent_of_heat_carrying_phonons_scattering": 11, "tunnelling_percent_of_conductivity": 3}, "structure": {"cell": {"a": 12.025, "b": 3.58, "c": 6.277, "beta": 99.12}, "sites": [["Mn", "2a", 0, 0, 0], ["As", "2d", 0, 0.5, 0.5], ["Se", "4i", 0.124, 0, 0.3515], ["Se", "4i", 0.3813, 0, 0.1194]], "relaxed_in": "r²SCAN+rVV10", "starting_structure": "a calculated one from the Alexandria database"}, "ground_state": {"method": "r²SCAN+rVV10", "program": "dft", "energy_above_hull_meV_per_atom": 46, "magnetic_order": "ferromagnetic"}, "notes_on_the_results": {"notes": ["The direction of the lowest principal value lies along the normal to b and c.", "In r²SCAN+rVV10 the crystal has no gap, or one of under 0.1 eV. Heat that electrons carry, which is most of a good metal's, is left out, and so is their scattering of phonons. In our test, InAs, InSb and black phosphorus, whose calculated gaps are under 0.1 eV, came within 13% of their measured conductivities. Cu, TiC and θ-TaN came within 15% of the lattice's part in published calculations that have that scattering, but W was 4 times as high. Al was about 2 to 3.5 times as high as published even without it. TiN, HfN, TaC and NbC, which were checked for their high values, were 4 to 9 times as high as published lattice parts.", "The conductivity would be 15% higher without four-phonon scattering, and 7% lower in the relaxation-time approximation.", "Our own correction for the longest sound waves, which phono3py's mesh samples poorly, gives 6% of the conductivity.", "The grains' walls are taken to scatter every phonon. The conductivity in grains includes 0.13 W/(m K) of tunnelling, which was calculated again with the walls' scattering added to the modes' widths. The values by axis within one grain include tunnelling.", "By the fitted force constants, the lowest optical mode at Γ is 90 cm⁻¹, moving the atoms mostly along b, with 69% of its kinetic energy on Se (42% on Se2 and 27% on Se1) and 21% on As; and the lowest mode of the waves that double the cell, at the zone-boundary point q = (1, 0, 0), is 20 cm⁻¹, moving the atoms mostly along b, with 71% of its kinetic energy on Se (35% on Se2 and 35% on Se1), 17% on As and 13% on Mn. Under 40 cm⁻¹ the fit can be off by tens of cm⁻¹, and can hide a weak instability. A mode can be low because its atoms are heavy, so these shares needn't show which atom is held most loosely.", "A separate calculation of its harmonic spectrum, by frozen waves, found no imaginary mode at its own wavevectors."]}, "run_times": {"this_property": ["Drawing of randomly displaced supercells: 1 s on 4 vCPUs (Intel Xeon).", "r²SCAN+rVV10 single point, 248 runs (spin-polarised): from 20 s (18 atoms, 42 k-points) to 2.0 min (30 atoms, 32 k-points) on 16 vCPUs, summing to 2.5 h.", "phono3py and FourPhonon, phonon Boltzmann transport with three-phonon scattering and randomly sampled four-phonon processes, after a fit of force constants to given forces (6 atoms, 2,090 three-phonon q-points): 5.3 min on 16 vCPUs (AMD EPYC).", "Together these used 41 vCPU-hours."]}}